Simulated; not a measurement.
{"formula": "Ta4Mn3Co", "space_group": "Pmmm", "property": "magnetocrystalline anisotropy and orbital moments", "method": {"name": "r²SCAN with spin–orbit coupling, in the projected form, by second variation, summed by tetrahedra", "program": "dft", "known_error": "On 20 ferromagnetic metals in our tests, given their measured structures and orders, it had the measured easy direction for 16 and the anisotropy constant within a factor of two for 10, but another order can reverse its sign. r²SCAN has no unique form for spins that can tilt. On 60 random magnets with small cells, in the DFT code but with smearing, older PAW data and coarser k-meshes, the spin–orbit part in its multicollinear form, which we trust less, differed from the projected form's by a median of 21%, and had the other sign for 6. In the projected form, second variation came within 10% of self-consistent runs for 56 of the 58 of those that had both."}, "notes": ["With so heavy an element, second variation can be a third off a self-consistent result.", "The anisotropy is for 0 K, and includes the dipolar energy. We haven't tested the orbital moments against measurements.", "An element's sites are numbered as they come in the structure.", "The remaining notes are on the crystal's structure and ground state.", "r²SCAN puts the magnetic metals Cr, Fe and Co too low in energy beside many of their compounds, so one that has been made can seem unstable, most of all where that element is among its competing phases.", "r²SCAN can give a metal moments that are too large, or that the real one lacks, and can choose the wrong order."], "structure": {"cell": {"a": 3.05, "b": 4.32, "c": 8.626}, "sites": [["Ta", "1a", 0, 0, 0], ["Ta", "1c", 0, 0, 0.5], ["Ta", "2r", 0, 0.5, 0.2479], ["Mn", "1f", 0.5, 0.5, 0], ["Mn", "2s", 0.5, 0, 0.2505], ["Co", "1h", 0.5, 0.5, 0.5]], "relaxed_in": "r²SCAN", "starting_structure": "a calculated one from the Alexandria database"}, "values": {"anisotropy_constant_MJ_per_m3": 0.33, "anisotropy_energy_meV_per_magnetic_atom": 0.23, "easy_axis": "a", "hard_axis": "b", "direction_is_clear_of_the_k_point_error": true, "spin_magnetisation_T": 0.18, "orbital_moments_μB": {"spins along a": {"Ta2": -0.018, "Ta3": -0.01, "Mn1": -0.002, "Co": 0.09}, "spins along c": {"Ta2": -0.023, "Ta3": -0.006, "Mn1": 0.003, "Co": 0.09}}}, "ground_state": {"method": "r²SCAN", "program": "dft", "energy_above_hull_meV_per_atom": 19, "magnetic_order": "ferromagnetic"}, "notes_on_the_results": {"notes": ["Spin–orbit coupling is added to the collinear state by second variation. In r²SCAN the spin moments within atomic spheres are Ta2 0.09, Mn1 0.03, Co 1.62 μB.", "The easiest direction is a. Spins along c cost 0.233 meV per magnetic atom more, and along b, the hardest, 0.257. The barrier between the first two is K = 0.329 MJ/m³, to within about 0.068 from the k-points and how they are summed.", "In meV per magnetic atom, the energy along c less that along a is made of +0.213 from spin–orbit coupling in second variation with smearing, +0.002 from removing the smearing and +0.018 from the dipolar fields between the atoms (without a sample's shape). Half the change in each element's spin–orbit energy is Ta +0.238, Mn −0.029, Co −0.015. That splits what two elements cause together equally between them, and would add up to the first part if second order were exact.", "Orbital moments are means over a site's atoms, projected on orthogonalised (Löwdin) atomic orbitals, in second variation, and positive where parallel to the atom's spin.", "The anisotropy field 2|K|/M would be 4.6 T and the hardness 3.62, but no field, magnetic hardness or energy product is given as a value where μ₀M is under 0.2 T.", "The dipolar part is summed over the spin density of the run without spin–orbit coupling. It leaves out each atom's field on itself, taking an atom to be all the points that lie nearest to it.", "In its projected form, r²SCAN sees the spin density only along the direction that is being tested, so a tilt of the spins away from that direction has no exchange field.", "The finest k-mesh has 13,230 points. The directions' energies are summed on it by tetrahedra, which have no smearing but converge more slowly with the k-mesh. The density, the spin and orbital moments and the elements' shares have a Gaussian smearing of 0.1 eV. The PAW data and the cutoff, of 561 eV, are the defaults of the DFT code."]}, "run_times": {"this_property": ["r²SCAN single point (8 atoms, 490 k-points, spin-polarised): 61 s on 4 vCPUs (Intel Xeon).", "NumPy and SciPy, dipolar sum over the spin density: 8 s on 4 vCPUs (Intel Xeon).", "r²SCAN single point with force-theorem magnetic anisotropy, continued from the converged state, 2 runs (8 atoms, 490 k-points, spin-polarised): 11 min (3,920-point k-mesh for the non-self-consistent bands) and 26 min (13,230-point k-mesh for the non-self-consistent bands) on 4 vCPUs (Intel Xeon).", "Together these used 2.5 vCPU-hours."]}}